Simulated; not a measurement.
{"formula": "Gd2SnI2", "space_group": "P-3m1", "property": "electric field gradients and quadrupole couplings", "method": {"name": "r²SCAN+rVV10", "program": "dft", "known_error": "In our tests on 74 crystals, none a known magnet or with a U, 83 quadrupole couplings lay typically 10% from the measured ones, but small ones can be far off, and in four salts with nearly degenerate d orbitals Fe's Mössbauer splittings were mostly 1.6 to 3 times too large."}, "notes": ["The gradients are for atoms at rest. Vzz is the tensor's principal value of largest size. A coupling is the size of eQVzz/h, for the isotope's tabulated quadrupole moment Q (Stone, IAEA, INDC(NDS)-0833, 2021).", "Spin–orbit coupling is left out, which can move the gradients at and beside Gd, Sn and I. In our tests it moved some heavy elements' by next to nothing, and Bi's in Bi₂Se₃ by over half.", "The gradient at Gd is less sure than the known error says: in our tests on three metals, Gd's was 0.4 to 1.6 times the measured one.", "The gradients are those of the magnetic state, whose order, uneven filling of the orbitals or slight distortion can give a site a gradient or an asymmetry that the structure's symmetry forbids. Where it makes a site's atoms differ, the largest is given. An NQR line leaves out the hyperfine field of that order, which would split it.", "The remaining notes are on the crystal's structure and ground state.", "With spin–orbit coupling a gap in r²SCAN+rVV10 is usually too narrow, so it needn't be nearer the real one than the gap without.", "r²SCAN+rVV10 can choose the wrong magnetic order, or give one to a crystal that really has none."], "caution": "The crystal's structure or ground state is in some doubt; see the notes after the results.", "structure": {"cell": {"a": 4.399, "c": 10.733}, "sites": [["Gd", "2d", "1/3", "2/3", 0.1601], ["Sn", "1a", 0, 0, 0], ["I", "2d", "1/3", "2/3", 0.6597]], "relaxed_in": "r²SCAN+rVV10", "starting_structure": "a calculated one, made by putting other elements into a structure from the Materials Project or the Crystallography Open Database and relaxing it with the learned potential PET-OMat"}, "values": {"sites": {"Gd": {"Vzz_1e21_V_per_m2": 0.56, "asymmetry": 0.0, "isotope": "155Gd", "quadrupole_coupling_size_MHz": 17.2, "highest_NQR_line_MHz": 8.62}, "Sn": {"Vzz_1e21_V_per_m2": -0.84, "asymmetry": 0.0}, "I": {"Vzz_1e21_V_per_m2": -2.17, "asymmetry": 0.0, "Vzz_axis": "along c", "isotope": "127I", "quadrupole_coupling_size_MHz": 36.1, "highest_NQR_line_MHz": 10.8}}}, "ground_state": {"method": "r²SCAN+rVV10", "program": "dft", "energy_above_hull_meV_per_atom": 0, "magnetic_order": "antiferromagnetic"}, "notes_on_the_results": {"notes": ["By Löwdin's projections, I's p orbital along the axis of Vzz holds 1.77 electrons, and the two across it 1.76 each on average. These counts move charge from anions to cations, so they compare only between sites with like neighbours, and to about 0.03 electron. In our tests an imbalance of under 0.2 electron followed the gradient poorly.", "The remaining notes are on the crystal's structure and ground state.", "In r²SCAN+rVV10, a gap as narrow as this crystal's is often half the real one, or less."]}, "run_times": {"this_property": ["r²SCAN+rVV10 single point with electric field gradients (5 atoms, 243 k-points, spin-polarised): 82 s on 4 vCPUs (AMD EPYC).", "r²SCAN+rVV10 single point (5 atoms, 243 k-points, spin-polarised): 76 s on 4 vCPUs (AMD EPYC).", "Together these used 11 vCPU-minutes."]}}